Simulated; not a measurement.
{"fragment": "cyclo[CCH2CH2CHCHCH2CH2CH]", "formula": "C8H11", "covered_by": "O*, 4 in the cell, or 3.7 a nm²", "face": "Ir(211)", "about": "Part of a network of reactions for the thermal atomic layer deposition of Ir on itself. The slab was cut from the crystal at rev-vdW-DF2's lattice (a = 3.859 Å), and is 8.5 Å thick, with its lowest 50% of atoms held. It has (111) terraces three atoms wide, between (100) steps. In rev-vdW-DF2's tests of this slab with Cl, CO and an adatom, a finer k-mesh than the energies' moved an energy of adsorption by up to 0.008 eV (0.4%), a wider cell (where the site was the same) by 0.009 eV (0.5%), and more held layers by 0.02 eV (1.2%), where the percentages are of those energies' mean size.", "method": "Plane-wave PAW DFT in our DFT code. rev-vdW-DF2 made the structures and vibrations, from starts that learned potentials proposed, and r²SCAN+rVV10, optB88-vdW and RPBE are single points on those structures. optB88-vdW is close kin to rev-vdW-DF2, so their agreement shows little. RPBE has no dispersion, so it binds large fragments too weakly, to the slab and to each other. A star marks what is adsorbed. Energies are electronic, with no zero-point energy unless they say so. PET-MAD ran with D3 dispersion. The slab is Ir72, with its lowest 36 atoms held, in a cell of 1.09 nm² by 25 Å, with a dipole correction. Its k-mesh is 2×2 shifted for structures and 3×3 shifted for energies, which are extrapolated from a Gaussian smearing of 0.2 eV. Each energy had a search for lower electronic states. rev-vdW-DF2's also tested for a magnet, and the other methods have spin only where it found one. In a bond or a structure the slab's atoms are marked (s) and the layer's (l), and z is from the slab's highest atom under the layer alone. Atoms count as bonded within 1.22 times the sum of their covalent radii plus 0.1 Å, and hollows of different stacking aren't told apart. Wavenumbers are with the slab held still, so by the reduced mass the stretch of a bond to one of its atoms is too low, by up to about half where that atom is much the lighter. The layer is held still too, so the stretch of a heavy atom's bond to one of its light atoms can be several times too low. The layer's copies are spectators, and whatever the equation names is added to them. Every structure has that same count, which stay whole on the slab but are arranged anew, and its energy is taken against the layer alone, as its own search arranged it, which needn't be the lowest way. What is added can squeeze the spectators into the rest of a small cell, which can cost more than on a wide face at this coverage. Only a metal atom that is added, bare or in a complex, may bond to spectators, and not if one of its ligands is their like. Any other bond to one counts as another species, and so as another step. Whether such a layer would form, or last at a process's temperature, isn't tested here.", "the_layer_alone_in_rev-vdW-DF2": {"copies_by_their_bonds": {"O to 2 Ir": 4}}, "known_errors": ["Against 9 binding energies of H, O and small molecules on Ru, Rh and Ir, derived from measurements, the mean absolute error was 0.33 eV (29% of the mean size) in rev-vdW-DF2, 0.49 (43%) in r²SCAN+rVV10, 0.33 (29%) in optB88-vdW and 0.29 (25%) in RPBE. In rev-vdW-DF2, all of them were too strong. RPBE's error is mostly that of NH₃ and two alkanes, which it binds too weakly or not at all. In rev-vdW-DF2, 7 differences between them of over 0.2 eV (0.61 on average) were 25% off, and 100% had the right sign. So rev-vdW-DF2 missed our pass mark (0.2 eV and 25%, with differences under 50% off and 85% right in sign). Trends between faces are barely tested. No measured case had a halogen, a precursor or a large ligand, or was on Mo or a compound.", "That check is of clean faces. Among spectators only two values were checked, water's binding among O on Ru and CO's barrier to burning among O on Rh (with 0.44 of a layer, against the measured 0.5), and the mean absolute error was 0.18 eV (20% of the mean size) in rev-vdW-DF2, 0.33 (37%) in r²SCAN+rVV10, 0.18 (21%) in optB88-vdW and 0.27 (30%) in RPBE. These are too few for a pass.", "A lower arrangement may exist. A fragment that is no step's reactant has seldom had such a start.", "Of 161 random states and tops on covered faces, a search twice as long from another seed found one lower by over 0.1 eV for 29 (18%), by 1.12 eV at most, and only a higher one for 25. It found one for 1 of the 2 that had none.", "In 14 random cases with no spin in the narrower cells, VASP's r²SCAN+rVV10 gave the saddles' heights over their two ends within 0.008 eV of this program's on average (1.0% of their mean size), and 0.04 eV at worst."], "search": "The learned potential PET-MAD relaxed 68 starts, and then 32 changes to the lowest. Some were set aside, as it bonded to a spectator (7 starts); it broke up (2 starts). Another learned potential relaxed the lowest again. DFT relaxed 4 of the proposed structures.", "reaction": "8 CH4(g) → cyclo[CCH2CH2CHCHCH2CH2CH]* + 10.5 H2(g)", "its_energy_eV": {"covered": {"rev-vdW-DF2": 6.36, "r²SCAN+rVV10": 7.0, "optB88-vdW": 6.45, "RPBE": 9.41, "range": "3.05 eV, 42% of their mean size (0.64 eV without RPBE)", "signs": "agree"}, "clean": {"rev-vdW-DF2": 5.27, "r²SCAN+rVV10": 5.76, "optB88-vdW": 5.41, "RPBE": 8.14}}, "rise_from_the_clean_face_eV": {"rev-vdW-DF2": 1.09, "r²SCAN+rVV10": 1.24, "optB88-vdW": 1.04, "RPBE": 1.26, "range": "0.22 eV, 19% of their mean size (0.20 eV without RPBE)", "signs": "agree"}, "in_rev-vdW-DF2": {"bonded": "C to 2 Ir; C to 1 Ir (×3)", "bonded_on_the_clean_face": "C to 2 Ir (×2); C to 1 Ir (×2); H to 1 Ir", "bonds_to_the_slab_Å": {"C1–Ir(s)": [2.06, 2.15], "C2–Ir(s)": [2.14], "C10–Ir(s)": [2.18], "C12–Ir(s)": [2.28]}, "own_bonds_Å": {"C1–C2": 1.48, "C2–C4": 1.52, "C4–C7": 1.53, "C7–C10": 1.51, "C10–C12": 1.44, "C12–C14": 1.52, "C1–C17": 1.52, "C14–C17": 1.54}, "bader_charge_e": -0.01, "bader_charges_e": {"C1": -0.2, "C2": -0.08, "C4": 0.05, "C7": 0.05, "C10": -0.08, "C12": -0.12, "C14": 0.05, "C17": 0.04}, "work_function_eV": {"the_layer_alone": 6.24, "with_it": 4.99}, "wavenumbers_cm-1": "103 113 133 198 211 260 281 296 339 383 421 454 522 568 655 663 773 783 818 841 861 887 935 953 976 991 1015 1024 1075 1106 1154 1164 1177 1193 1224 1240 1269 1297 1316 1330 1336 1391 1398 1418 1422 1443 2789 2896 2900 2920 2925 2940 2960 2989 2995 2999 3025", "to_the_nearest_spectators_Å": ["H13–O(l) 2.17", "C2–O(l) 2.69", "H19–O(l) 3.61"], "structure_Å": "C1 0.00 0.00 1.14; C2 -0.63 1.20 1.73; H3 -1.72 1.08 1.86; C4 -0.01 1.81 2.98; H5 -0.66 2.62 3.33; H6 -0.01 1.04 3.77; C7 1.40 2.37 2.75; H8 1.31 3.37 2.29; H9 1.89 2.53 3.74; C10 2.36 1.56 1.92; H11 3.26 2.14 1.66; C12 2.61 0.15 2.05; H13 3.68 -0.09 2.10; C14 1.72 -0.84 2.78; H15 2.28 -1.77 2.94; H16 1.50 -0.43 3.79; C17 0.42 -1.16 2.02; H18 -0.41 -1.44 2.70; H19 0.60 -2.06 1.39; Ir(s) -0.72 -0.16 -0.78; Ir(s) 1.70 0.70 0.03; Ir(s) -0.41 2.42 -0.02; O(l) 5.02 -1.61 1.32; O(l) -1.09 3.79 1.18; O(l) -1.31 -5.12 1.40"}, "run_times": ["a search for a fragment's layers with the learned potential PET-MAD (94 atoms): 4,144 s on 16 vCPUs (AMD EPYC).", "anneals by molecular dynamics, and relaxations with a learned potential, and not DFT (76 atoms): 67 s on one shared H100.", "relaxations with a learned potential, and not DFT, 2 runs (76 to 95 atoms): 1 to 2 s each on one shared H100.", "rev-vdW-DF2 relaxation of a slab in our DFT code, 8 runs (76 to 95 atoms): 75 to 331 s each on 16 vCPUs (AMD EPYC, Intel Xeon).", "rev-vdW-DF2 single point on a slab in our DFT code, with a search for lower electronic states, 3 runs (76 to 95 atoms): 44 to 451 s each on 16 vCPUs (AMD EPYC, Intel Xeon).", "a search for a fragment's poses with the learned potential PET-MAD (91 atoms): 522 s on 16 vCPUs (AMD EPYC).", "a search for a fragment's poses among spectators with the learned potential PET-MAD (95 atoms): 457 s on 16 vCPUs (AMD EPYC).", "r²SCAN+rVV10 single point on a slab in our DFT code, with a search for lower electronic states, 2 runs (76 to 95 atoms): 210 to 437 s each on 16 vCPUs (AMD EPYC, Intel Xeon).", "optB88-vdW single point on a slab in our DFT code, with a search for lower electronic states, 2 runs (76 to 95 atoms): 52 to 88 s each on 16 vCPUs (AMD EPYC).", "RPBE single point on a slab in our DFT code, with a search for lower electronic states, 2 runs (76 to 95 atoms): 50 to 57 s each on 16 vCPUs (AMD EPYC).", "rev-vdW-DF2 force constants of an adsorbate by finite differences in our DFT code, 4 runs (95 atoms): 521 to 1,133 s each on 16 vCPUs (AMD EPYC, Intel Xeon)."]}